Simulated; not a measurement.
{"formula": "Sc3Ru4Ga", "space_group": "P4/mmm", "property": "Bader charges", "method": {"name": "r²SCAN, with Bader's analysis of the density", "program": "our DFT code", "known_error": "In our tests on over 100 crystals, our DFT code's and VASP's mean charges of an element differed by 0.01 e in the median, and by about 0.3 e at most, in perchlorates, where our DFT code's match a calculation with all the electrons."}, "notes": ["Sites are numbered by element in the order of the structure's list, and are given only where an element's atoms differ by 0.05 e or more.", "A Bader charge is not an oxidation state: in a salt it's usually smaller, and in an alloy it also counts how the atoms share the space.", "Our own script averages the atoms' charges, and gives any maximum of the density on a bond between two like atoms of a non-metal or metalloid to those atoms.", "Electrons between the atoms, as in an electride, count as an atom's unless the density has a maximum there."], "values": {"mean_charges_e": {"Sc": 1.48, "Ru": -1.2, "Ga": 0.37}, "charges_of_unlike_sites_e": {"Ru1": -1.47, "Ru2": -0.94}, "mean_basin_volumes_Å3": {"Sc": 9.9, "Ru": 20.8, "Ga": 12.1}}, "structure": {"cell": {"a": 3.169, "c": 12.423}, "sites": [["Sc", "1a", 0, 0, 0], ["Sc", "2g", 0, 0, 0.2587], ["Ru", "2h", 0.5, 0.5, 0.1292], ["Ru", "2h", 0.5, 0.5, 0.3891], ["Ga", "1b", 0, 0, 0.5]], "relaxed_in": "r²SCAN", "starting_structure": "a calculated one from the Alexandria database"}, "ground_state": {"method": "r²SCAN", "program": "our DFT code", "energy_above_hull_meV_per_atom": 34, "magnetic_order": "none"}, "run_times": {"this_property": ["Our DFT code, r²SCAN single point with Bader charges (8 atoms, 676 k-points): 17 s on 4 vCPUs (AMD EPYC)."]}}